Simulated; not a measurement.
{"material": "amorphous SiO₂/largely crystalline HfO₂ with an oxide layer of 75% La and 25% Ac", "family": "dipole layers between amorphous silica and largely crystalline hafnia", "design": {"dopant": "Ac", "codopant": "La", "share": 75}, "added_cations_1e14_per_cm2": {"Ac": 1.81, "La": 5.44}, "method": "Learned potentials made this structure. NEP89 quenched the two films, and PET-MAD relaxed them, and then, with every mass set to 25 u, melted the middle of the stack at 5000 K, held it at 3200 K for 4.5 ps, cooled it to 1400 K in 9 ps and then to 100 K, and relaxed it. r²SCAN at 500 eV (PAW, Γ point, dipole correction) then relaxed it for up to 12 steps, towards 0.12 eV/Å. Atoms tagged 0 stayed where the potentials put them, and those tagged 2 moved as one body. The undoped stacks' and crystalline oxides' values were calculated beforehand in the DFT code, with the same PAW files. A threshold shift is the vacuum step of a blank, which is the same stack with a layer of HfO₂, less this stack's.", "check_against_measurements": "This method missed its check: for six elements, differences between mean shifts were 0.32 V off, where 0.25 was allowed and predicting no change gives 0.44. That supports a large change's direction, and not its size. The other quantities are unchecked. No measured shift was compared for Ac.", "limits": "There is no silicon channel, gate metal or fixed charge, and the layer was put at the interface by hand. The potentials have no explicit long-range electrostatics. PET-MAD's energies favour large dipoles more than r²SCAN's do, so it probably exaggerates differences between layers. The slab's free faces can set its gap. The melt's height is fixed by an assumed volume for each oxide, which the added thickness mostly repeats.", "note": "This is one small glass. Its step scatters from glass to glass by 0.6 to 1.2 V, depending on the layer, so only the mean of many is a prediction. A state's shares are as the DFT code divides it among the atoms, and another division would give other shares.", "zero_of_the_shifts": "The blank only adds HfO₂ to HfO₂, which should shift nothing, yet its vacuum step lies 0.26 ± 0.05 V from that of the stack with no layer, for an unknown cause. So the zero of these shifts is unsure by about that much, and those from the blank were mostly more negative than the measured ones.", "threshold_shift_of_all_cells_V": {"mean": -0.598, "standard_error": 0.068, "cells": 128, "mean_from_the_stack_with_no_layer": -0.333}, "r2SCAN": {"vacuum_step_hafnia_less_silica_eV": -0.711, "slab_gap_eV": 4.071, "highest_filled_state_shares": {"O": 0.95, "Si": 0.0, "Hf": 0.05, "Ac": 0.0, "La": 0.0}, "lowest_empty_state_shares": {"O": 0.36, "Si": 0.01, "Hf": 0.04, "Ac": 0.01, "La": 0.58}, "threshold_shift_V": -1.195, "largest_force_left_eV_per_angstrom": 0.117, "dopants": {"Ac": {"effective_coordination_number": 6.82, "oxygen_bond_angstrom": 2.613, "share_of_its_oxygens_on_Si": 0.36, "share_of_its_oxygens_on_Hf": 0.79}, "La": {"effective_coordination_number": 4.98, "oxygen_bond_angstrom": 2.409, "share_of_its_oxygens_on_Si": 0.48, "share_of_its_oxygens_on_Hf": 0.56}}, "Si_O_Si_bridges": 40, "oxygens_on_one_Si": 16, "O_O_bonds": 0}, "structure_from_the_learned_potentials": {"cell_angstrom": [10.5, 10.5, 30.0], "elements": "O O O O O Si O Si O O O O Si O Si O Si O Si O O O O Si O Si Si Si O Si O O O Si O Si Si O Si Si O O Si O O Si O Si O O O O O O O Si Si O O O O Si O O O O O O Si O O Si O Hf O O O O Hf Hf O O Hf O O Hf O O Hf O Hf O O O O O Hf O Hf O O O O O O O Hf O O O Hf Hf Hf O O Hf O Hf Hf O O O Hf Hf Hf O O O O O O Hf Hf Hf O O Hf O O O O O O Hf Ac O La La O O O O O O La O O La O Ac La O La O", "tags": "00010111010101100110000000010110111000000010110111001100010111111011110112222121121122112121222212112222122121122112121222111122211211121111121211111111111111111111", "positions_angstrom": [[1.98, 3.914, 8.116], [7.871, 2.614, 8.234], [5.545, 5.747, 6.738], [1.767, 8.861, 13.432], [4.013, 0.08, 6.158], [1.639, 1.762, 12.026], [3.528, 4.882, 10.684], [9.979, 5.893, 15.79], [9.98, 6.447, 5.356], [8.374, 0.752, 13.014], [4.756, 4.007, 8.506], [6.961, 8.931, 12.993], [0.583, 4.335, 8.846], [5.732, 8.766, 10.707], [2.828, 9.606, 12.479], [0.914, 9.46, 9.096], [7.845, 2.907, 6.619], [2.096, 3.291, 12.113], [2.05, 10.465, 9.679], [8.814, 4.104, 6.098], [8.344, 1.584, 5.784], [6.611, 7.559, 8.415], [1.002, 4.284, 5.702], [5.262, 9.753, 6.774], [1.362, 9.98, 6.582], [8.335, 0.04, 6.306], [10.143, 5.045, 6.197], [9.498, 0.579, 11.813], [5.351, 8.254, 6.151], [7.04, 2.64, 17.594], [0.107, 1.613, 12.574], [2.798, 0.661, 8.41], [6.836, 4.229, 17.648], [5.651, 9.497, 12.163], [2.645, 0.753, 12.863], [9.176, 7.733, 5.995], [5.084, 4.227, 6.936], [10.095, 8.07, 7.292], [2.203, 3.553, 6.528], [0.196, 9.522, 7.647], [6.27, 3.27, 6.368], [4.989, 9.603, 8.361], [7.876, 9.945, 13.885], [9.394, 0.018, 7.561], [8.947, 1.205, 10.421], [4.664, 5.279, 9.612], [2.123, 1.965, 6.223], [2.094, 4.791, 11.416], [9.952, 9.565, 11.755], [6.125, 5.303, 10.281], [6.756, 10.362, 6.645], [8.835, 9.25, 5.377], [4.357, 6.889, 9.253], [5.58, 0.576, 12.336], [10.26, 2.956, 9.018], [2.582, 0.539, 6.81], [6.294, 7.138, 6.868], [2.789, 9.566, 10.832], [7.734, 7.048, 6.187], [9.125, 9.095, 14.51], [8.129, 3.639, 10.641], [7.081, 4.638, 11.395], [7.883, 5.741, 12.271], [3.977, 0.279, 15.693], [1.525, 1.255, 10.504], [10.331, 5.324, 7.799], [6.162, 3.995, 12.606], [0.901, 4.97, 10.305], [8.771, 2.59, 9.58], [4.26, 8.936, 12.875], [3.7, 4.014, 6.12], [5.369, 8.228, 9.239], [7.139, 0.114, 15.147], [1.916, 7.358, 23.116], [5.414, 0.675, 24.644], [0.166, 0.989, 22.817], [5.413, 3.482, 24.582], [0.282, 7.646, 18.98], [8.917, 2.108, 23.111], [7.064, 5.157, 14.138], [5.358, 2.389, 21.072], [1.914, 0.676, 24.639], [3.717, 3.488, 20.499], [10.388, 4.312, 15.888], [5.417, 8.735, 24.59], [5.417, 7.359, 23.12], [8.984, 7.572, 20.885], [5.494, 7.763, 21.031], [3.667, 10.024, 24.215], [0.765, 6.772, 15.27], [0.168, 10.026, 24.213], [5.294, 4.731, 19.992], [3.665, 0.99, 22.824], [8.916, 5.923, 24.641], [5.411, 5.922, 24.643], [7.17, 8.767, 22.638], [1.847, 0.998, 19.331], [0.166, 6.242, 22.821], [6.937, 3.672, 20.548], [1.881, 7.556, 20.984], [1.914, 5.922, 24.637], [3.665, 6.242, 22.821], [1.912, 3.482, 24.576], [7.165, 6.243, 22.828], [5.241, 9.926, 19.647], [3.659, 3.512, 22.626], [0.163, 4.771, 24.206], [3.202, 2.52, 18.789], [0.165, 8.762, 22.635], [0.156, 10.354, 18.894], [0.167, 3.696, 20.46], [3.662, 4.772, 24.207], [5.414, 2.108, 23.114], [2.955, 10.339, 18.042], [5.627, 8.7, 16.962], [7.167, 10.025, 24.219], [7.348, 3.361, 14.894], [1.914, 2.107, 23.108], [8.976, 1.054, 19.272], [1.919, 8.733, 24.585], [8.914, 3.484, 24.58], [0.161, 3.513, 22.623], [1.916, 6.362, 19.202], [7.14, 8.896, 20.31], [0.183, 8.986, 20.534], [8.846, 6.073, 14.613], [7.164, 3.516, 22.628], [7.166, 0.993, 22.83], [8.917, 8.734, 24.593], [7.645, 10.084, 18.547], [7.161, 2.217, 19.204], [7.164, 4.773, 24.212], [3.774, 8.786, 20.509], [4.942, 10.448, 17.562], [9.05, 2.324, 20.942], [8.92, 0.676, 24.641], [9.139, 6.376, 19.162], [1.865, 2.308, 20.996], [8.677, 4.785, 20.327], [3.585, 7.527, 18.997], [3.327, 3.781, 15.07], [3.674, 8.766, 22.634], [7.353, 7.411, 18.858], [8.917, 7.362, 23.121], [5.32, 6.16, 17.804], [0.939, 1.432, 15.917], [9.362, 2.233, 15.079], [7.918, 8.761, 16.739], [2.841, 5.557, 17.475], [0.256, 5.069, 18.888], [5.534, 5.962, 15.117], [8.864, 10.091, 20.728], [8.508, 1.968, 17.217], [1.869, 5.864, 12.585], [3.14, 5.884, 14.611], [2.153, 4.824, 20.483], [0.263, 2.358, 18.947], [10.263, 7.572, 12.985], [5.795, 1.763, 17.004], [5.215, 1.93, 14.314], [1.929, 10.014, 15.812], [9.172, 6.536, 17.075], [1.903, 3.44, 16.917], [2.05, 10.058, 20.682]]}, "structure_after_r2SCAN": {"cell_angstrom": [10.5, 10.5, 30.0], "elements": "O O O O O Si O Si O O O O Si O Si O Si O Si O O O O Si O Si Si Si O Si O O O Si O Si Si O Si Si O O Si O O Si O Si O O O O O O O Si Si O O O O Si O O O O O O Si O O Si O Hf O O O O Hf Hf O O Hf O O Hf O O Hf O Hf O O O O O Hf O Hf O O O O O O O Hf O O O Hf Hf Hf O O Hf O Hf Hf O O O Hf Hf Hf O O O O O O Hf Hf Hf O O Hf O O O O O O Hf Ac O La La O O O O O O La O O La O Ac La O La O", "tags": "00010111010101100110000000010110111000000010110111001100010111111011110112222121121122112121222212112222122121122112121222111122211211121111121211111111111111111111", "positions_angstrom": [[1.98, 3.914, 8.116], [7.871, 2.614, 8.234], [5.545, 5.747, 6.738], [1.807, 8.963, 13.39], [4.013, 0.08, 6.158], [1.66, 1.792, 11.973], [3.541, 4.892, 10.684], [10.154, 5.892, 15.597], [9.98, 6.447, 5.356], [8.395, 0.759, 12.952], [4.756, 4.007, 8.506], [6.999, 8.925, 12.931], [0.583, 4.335, 8.846], [5.741, 8.715, 10.69], [2.89, 9.676, 12.443], [0.914, 9.46, 9.096], [7.845, 2.907, 6.619], [2.037, 3.339, 12.071], [2.048, 10.471, 9.672], [8.814, 4.104, 6.098], [8.344, 1.584, 5.784], [6.611, 7.559, 8.415], [1.002, 4.284, 5.702], [5.262, 9.753, 6.774], [1.362, 9.98, 6.582], [8.335, 0.04, 6.306], [10.143, 5.045, 6.197], [9.513, 0.573, 11.753], [5.351, 8.254, 6.151], [7.281, 2.527, 17.497], [0.129, 1.597, 12.517], [2.798, 0.661, 8.41], [7.194, 4.109, 17.866], [5.69, 9.503, 12.112], [2.72, 0.825, 12.772], [9.176, 7.733, 5.995], [5.084, 4.227, 6.936], [10.095, 8.07, 7.292], [2.203, 3.553, 6.528], [0.196, 9.522, 7.647], [6.27, 3.27, 6.368], [4.989, 9.603, 8.361], [7.897, 9.954, 13.82], [9.394, 0.018, 7.561], [8.931, 1.207, 10.383], [4.661, 5.288, 9.596], [2.123, 1.965, 6.223], [2.092, 4.835, 11.393], [9.986, 9.571, 11.655], [6.14, 5.332, 10.221], [6.756, 10.362, 6.645], [8.835, 9.25, 5.377], [4.338, 6.887, 9.21], [5.646, 0.581, 12.209], [10.26, 2.956, 9.018], [2.582, 0.539, 6.81], [6.294, 7.138, 6.868], [2.814, 9.581, 10.803], [7.734, 7.048, 6.187], [9.182, 9.125, 14.394], [8.178, 3.684, 10.602], [7.136, 4.709, 11.317], [7.962, 5.83, 12.134], [4.11, 0.258, 15.567], [1.523, 1.279, 10.458], [10.331, 5.324, 7.799], [6.256, 4.06, 12.547], [0.907, 5.014, 10.275], [8.775, 2.597, 9.569], [4.299, 8.976, 12.847], [3.7, 4.014, 6.12], [5.357, 8.218, 9.226], [7.15, 0.087, 15.083], [2.166, 7.288, 22.85], [5.663, 0.605, 24.378], [0.415, 0.919, 22.551], [5.662, 3.412, 24.315], [0.474, 7.554, 18.705], [9.166, 2.038, 22.845], [7.207, 5.207, 14.028], [5.596, 2.323, 20.805], [2.163, 0.606, 24.373], [3.948, 3.407, 20.257], [10.634, 4.333, 15.59], [5.667, 8.665, 24.324], [5.666, 7.289, 22.854], [9.25, 7.48, 20.652], [5.714, 7.697, 20.765], [3.916, 9.954, 23.949], [0.875, 6.889, 15.16], [0.417, 9.956, 23.947], [5.47, 4.685, 19.814], [3.915, 0.92, 22.557], [9.166, 5.853, 24.375], [5.66, 5.852, 24.377], [7.419, 8.697, 22.372], [2.103, 0.906, 19.141], [0.415, 6.172, 22.555], [7.15, 3.588, 20.215], [2.099, 7.473, 20.712], [2.164, 5.852, 24.371], [3.915, 6.172, 22.555], [2.162, 3.412, 24.31], [7.414, 6.173, 22.562], [5.521, 9.865, 19.429], [3.908, 3.442, 22.36], [0.412, 4.701, 23.94], [3.45, 2.415, 18.542], [0.415, 8.692, 22.369], [0.445, 10.249, 18.645], [0.39, 3.61, 20.212], [3.911, 4.702, 23.941], [5.664, 2.038, 22.848], [3.24, 10.182, 17.943], [5.78, 8.613, 16.795], [7.416, 9.955, 23.953], [7.542, 3.462, 14.844], [2.164, 2.037, 22.842], [9.254, 0.944, 19.032], [2.168, 8.663, 24.319], [9.164, 3.414, 24.314], [0.41, 3.443, 22.357], [2.106, 6.302, 18.934], [7.357, 8.839, 20.066], [0.423, 8.884, 20.278], [9.011, 6.123, 14.432], [7.413, 3.446, 22.362], [7.415, 0.923, 22.564], [9.167, 8.664, 24.327], [7.936, 9.954, 18.285], [7.381, 1.954, 19.059], [7.413, 4.703, 23.946], [4.013, 8.743, 20.232], [5.166, 10.408, 17.303], [9.341, 2.218, 20.678], [9.17, 0.606, 24.374], [9.337, 6.258, 18.968], [2.118, 2.235, 20.755], [8.94, 4.685, 20.166], [3.79, 7.44, 18.76], [3.466, 3.745, 14.903], [3.924, 8.696, 22.368], [7.56, 7.31, 18.675], [9.166, 7.292, 22.855], [5.534, 6.116, 17.68], [1.046, 1.366, 15.779], [9.529, 2.244, 14.896], [8.055, 8.586, 16.526], [2.961, 5.572, 17.135], [0.463, 4.973, 18.639], [5.71, 5.97, 15.054], [9.122, 10.001, 20.484], [8.734, 1.912, 17.039], [1.88, 5.93, 12.538], [3.233, 5.882, 14.604], [2.39, 4.741, 20.169], [0.533, 2.267, 18.699], [10.348, 7.596, 12.856], [5.985, 1.811, 16.843], [5.352, 1.988, 14.204], [2.04, 9.92, 15.756], [9.299, 6.392, 16.896], [2.058, 3.364, 16.767], [2.278, 9.986, 20.506]]}, "run_times": ["melt and quench of 2 cells with the learned potential PET-MAD, 64 runs (164 atoms): 1,995 to 6,386 s each on 4 vCPUs (AMD EPYC, Intel Xeon).", "r²SCAN relaxation, 128 runs (164 atoms): 280 to 3,078 s each on 16 vCPUs (AMD EPYC, Intel Xeon).", "HSE06 single point, 4 runs (164 atoms): 790 to 1,304 s each on 16 vCPUs (AMD EPYC, Intel Xeon)."]}